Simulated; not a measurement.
{"film": "amorphous In–Ga–Zn oxide (In:Ga:Zn = 3:1:1)", "defect": "one added H", "series": "Added H atoms in amorphous In–Ga–Zn oxide (In:Ga:Zn = 3:1:1), from site to site", "method": "Plane-wave PAW DFT in our DFT code, at the one k-point (¼, ¼, ¼) and at the film's own fixed lattice. r²SCAN found the structures, with the middle of a smooth cutoff at 330 eV in the searches and then at 540 eV. HSE06, DD-PBE0 and HISS are single points at those structures, at 510 eV. DD-PBE0 has 1/ε∞ = 0.26 of exact exchange, by the film's calculated ε∞, and HISS is a double range-separated hybrid. An even number of electrons was relaxed without spin, and then tested for a lower magnetic state in r²SCAN, but in the hybrids only at saddles with a narrow gap. \"HSE06, relaxed\" is no single point, but has each structure converged again in HSE06. At each charge DFT relaxed starting structures about the site, and for a full shell that stayed there a learned potential proposed more. The lowest form at the site was taken, which needn't be the lowest in the cell. Where hops were searched, it then settled, step by step, into any lower minimum that it reaches with its electrons kept, either over less than 0.2 eV or, if that minimum is no hop away, by a way no higher than its lowest hop. Values are for the settled form unless they say otherwise. H was searched throughout one sphere, of radius 3.5 Å about an O, so its forms lie at different places. At +1 it's a hydroxyl. At −1 it was searched as H⁻ on metal, and separately as a hydroxyl beside two electrons that metals trap within 4.2 Å of the H, and a level takes the lower of those in each method unless it says otherwise. That second search mostly began by drawing two metals together as the O between them made way. It had no learned potential, hops or settling, so how fast its form arises is unknown, and charge 0 wasn't started from it. A formation energy has the Fermi level at the conduction edge, counts O from ½O₂ and H from ½H₂ at rest, and has Kumagai and Oba's correction for a charge's images. A level (q/q′) is the Fermi level at which those charges tie. Levels are counted from the same method's conduction edge in the perfect cell, with its atoms at rest, so a negative one is in the gap and a positive one in the band. That edge is at Γ, from a 2×2×2 mesh. Electrons that spread over more than a quarter of the atoms are the band's, and give no value. Atoms' shares and charges, lengths and harmonic wavenumbers are r²SCAN's. A free energy adds the ideal gas and three modes for each atom that comes or goes, and no other change in the film's vibrations or edges. To see whether the glass itself had relaxed, each full shell's form was undone, with any missing O put back in the best of up to 25 holes. A form one hop away wasn't, and may include such a gain. It's the end of one of the lowest few hops, and others may end lower. In, Ga and Zn count as bonded to O within 2.65, 2.35 and 2.5 Å, and to H within 2.45, 2.2 and 2.25. A bond to O is broken or made if it passes that by 0.15 Å on both sides. Coordinates are in Å from the O, the vacant site, the H or the middle of two H.", "film's_making": "The film is modelled by 8 cubic, periodic and stoichiometric cells of 168 atoms, with no surface and no hydrogen of their own. A learned potential cooled each from a melt, at 10 K/ps from 1,900 to 700 K, at no pressure. r²SCAN relaxed the cells to zero pressure, though a cube keeps a shear stress of about 1 GPa, and aged them: it put a vacancy (neutral, and +2) or a proton at each O, or a hydride beside each metal atom, relaxed, undid that and relaxed again, and kept any form that was over 0.04 eV lower with no O–O or metal–metal bond. A wider search can still find lower ones. A sputtered or ALD film isn't made so, and its structure may differ.", "known_errors": "At 34 sites r²SCAN's search was repeated with twice the effort and another seed. Of their 60 forms, 49 kept their energy within 0.05 eV. Seven came out lower, by up to 0.4 eV (about 30% of r²SCAN's gap), and four higher, by up to 0.75. Forms in five compositions were relaxed again in cells eight times as large, in r²SCAN at the lower cutoff and with no new search. Some bare vacancies then gave their electrons to the band, and fell by 0.4 to 1.5 eV (30% of r²SCAN's gap or more), so the small cell can hold forms that a film wouldn't. They were all three neutral ones whose filled level lay within 0.3 eV of the conduction edge, three of 13 from there to 0.7, and seven of nine at +1 within 0.6, but none of 13 deeper forms. With electrons kept at the defect, 39 levels moved by 0.05 eV (root mean square; 4% of that gap), and 81 formation energies by 0.06, but 20 others, in which more than five atoms move over 0.5 Å, by 0.18 (15%). At the same structures, 16 r²SCAN levels differed in VASP by 0.04 eV, and 40 formation energies by 0.07 (root mean squares; 3 and 5% of the gap). From each method's conduction edge, 29 levels lay on average 0.57 eV higher in r²SCAN than in the RPA with G₀W₀'s edge, and 0.40 higher in HSE06 (19 and 14% of G₀W₀'s gap). DD-PBE0's and HISS's differed from the RPA's by 2 and 5% of it (root mean squares), though their gaps are 17% wider. Those tests were made before the hydroxyl was searched at −1. With about twice the starts its energy stayed within 0.05 eV at 17 of 24 sites, fell at six, by up to 0.3 eV (about 25% of r²SCAN's gap), and rose at one, by 0.4. A site then also starts from the whole cell's other minima, which lowered about one in eight, by a median of 0.3 eV and up to 1.2. Others may be missed by as much. In cells eight times as large, 20 forms with two electrons trapped beside one H were relaxed again too. Five of the nine whose filled level lay over r²SCAN's conduction edge or within 0.3 eV of it gave them to the band, but none of 11 deeper ones. With their electrons kept, their levels moved by 0.05 eV (root mean square; 3% of r²SCAN's gap). With the hydroxyl, 13 r²SCAN levels differed in VASP by 0.02 eV (2% of the gap), and 11 lay on average 0.57 eV over the RPA's, HSE06's 0.36 over, DD-PBE0's 0.04 under and HISS's 0.06 over (19, 12, 1 and 2% of G₀W₀'s gap). The correction for images puts its whole charge at the H, which by a model of two point charges lowers its level by about 0.02 eV.", "lab_check": "We found no measured thermodynamic level or formation energy of this defect in an amorphous film, so those and their trends with composition are unchecked. r²SCAN and HSE06 make H a shallow donor in crystalline ZnO, In₂O₃ and β-Ga₂O₃, as H or muonium is observed to be, while DD-PBE0 and HISS put its (+1/−1) level 0.3 eV under β-Ga₂O₃'s conduction edge. In dense amorphous InGaZnO₄ each method makes the lowest H⁺ stabler than the lowest H⁻ up to the conduction edge, in all eight cells, and in HSE06 no neutral atom was stable at any of 58 sites, as measured carriers and muons imply. A hydroxyl beside two trapped electrons, which was searched after that check, is stabler than the cell's lowest H⁺ at the edge in one of them in DD-PBE0 and HISS, and in none in r²SCAN or HSE06. With no bar set, H⁻'s filled level there (at the 50 or so sites where it stood out from the valence band) was on average 27% shallower in HSE06 than a measured state that grows with H but may be OH's, and 3 to 6% deeper in HISS and DD-PBE0. Five of hydrogen's harmonic wavenumbers in crystalline ZnO and In₂O₃ were 5.3% from measured ones in r²SCAN (root mean square, with the stretches' anharmonicity taken out), which just misses our bar of 5%. HSE06's gap of amorphous InGaZnO₄ is 21% under measured ones, and DD-PBE0's and HISS's are 8 to 9% over.", "cell": {"atoms": "In42 Ga14 Zn14 O98", "side_Å": 13.07, "film's_density_g/cm³": 6.27}, "site": "cell 5, site 99, an O that was chosen at random, apart from its cell's others", "cell's_gap_eV": {"r²SCAN": 1.24, "HSE06": 2.33, "DD-PBE0": 3.11, "HISS": 3.23, "HSE06, relaxed": 2.39}, "calculated_static_permittivity_in_the_correction": 13.9, "charges": [{"charge": "+1", "starting_structures": "53, of which 13 went to another place or bonding", "hydrogen_is": "a hydroxyl", "hydrogen": [{"nearest_O_Å": 1.003, "next_O_Å": 1.63, "between_those_O_Å": 2.61, "nearest_O's_metals": "In at 2.20 Å (5 O), In at 2.22 Å (5 O), In at 2.40 Å (6 O)", "Bader_charge_e": 0.63}], "from_the_chosen_site_Å": 1.88, "film's_change": {"furthest_move": "O by 0.99 Å", "move_over_0.5_Å": "2 O", "bonds_broken": "1 Zn–O", "bonds_made": "1 Zn–O"}, "atoms_within_3.5_Å_xyz": "H 0.00 0.00 0.00; O -0.10 -0.63 0.78; O 0.56 1.06 -1.11; O -1.90 0.13 -0.99; In 1.99 -0.98 1.43; Ga -1.15 1.91 -1.51; O 1.94 -1.80 -0.51; In -0.77 0.49 2.54; In 1.46 -0.55 -2.29; In -0.18 -2.79 -0.27; Ga -2.77 -0.82 0.32; In 2.25 2.03 -0.28; O -0.18 -2.05 -2.28; O 2.92 0.87 1.28; O -2.70 -0.11 1.98; O 0.73 -0.80 3.21; O -1.69 3.00 -0.08; In -1.71 -0.71 -2.92; O -2.25 -2.61 0.25", "H's_wavenumbers_cm⁻¹": [2961, 1205, 960], "formation_energy_eV": {"r²SCAN": -1.13, "HSE06": -0.94, "DD-PBE0": -0.6, "HISS": -0.55, "HSE06, relaxed": -0.92}, "of_which_the_images'_correction_in_r²SCAN_eV": 0.1}, {"charge": "0", "searched_without": "any start from the hydroxyl beside trapped electrons, which with one electron may be a form too, and the lowest", "starting_structures": "2, of which 1 gave electrons to the conduction band", "hydrogen_is": "H on metal", "hydrogen": [{"nearest_O_Å": 2.494, "its_metals": "Zn at 1.72 Å (4 O), In at 1.89 Å (4 O)", "Bader_charge_e": -0.28}], "from_the_chosen_site_Å": 3.16, "film's_change": {"furthest_move": "O by 0.84 Å", "move_over_0.5_Å": "1 O", "bonds_broken": "1 In–O", "bonds_made": "1 In–O and 1 Zn–O"}, "formation_energy_eV": {"r²SCAN": 1.98, "HSE06": 2.46, "DD-PBE0": 2.5, "HISS": 2.7}}, {"charge": "−1", "searched_as": "H⁻ on metal", "starting_structures": "45, of which 4 went to another place or bonding and 11 gave electrons to the conduction band", "hydrogen_is": "H on metal", "hydrogen": [{"nearest_O_Å": 2.532, "its_metals": "In at 1.89 Å (5 O), In at 2.20 Å (5 O)", "Bader_charge_e": -0.48}], "from_the_chosen_site_Å": 5.46, "film's_change": {"furthest_move": "Zn by 0.43 Å"}, "atoms_within_3.5_Å_xyz": "H 0.00 0.00 0.00; In 1.12 0.60 1.40; In 0.58 -2.09 -0.37; O 2.07 -1.22 0.79; O 0.40 -1.19 -2.34; Ga -2.51 0.23 -1.15; O -1.38 1.44 -1.96; O -0.20 2.35 1.59; Zn -2.06 -0.72 1.85; O -0.52 -0.06 2.87; O -1.16 -2.38 1.24; O -2.76 0.79 0.64; In 0.45 0.83 -2.79; O -2.49 -1.60 -1.28; Zn -1.99 2.65 0.84", "H's_wavenumbers_cm⁻¹": [1275, 875, 547], "highest_filled_Kohn–Sham_level_with_over_8%_on_H,_where_near_or_over_the_valence_edge_eV": {"r²SCAN": -1.06, "HSE06": -1.89, "DD-PBE0": -2.66, "HISS": -2.67, "HSE06, relaxed": -1.92}, "formation_energy_eV": {"r²SCAN": 0.91, "HSE06": 0.81, "DD-PBE0": 0.46, "HISS": 0.47, "HSE06, relaxed": 0.77}, "of_which_the_images'_correction_in_r²SCAN_eV": 0.11, "to_add_for_a_free_energy_eV": {"for its H, against 0.05 bar of H₂": {"100 °C": 0.28, "250 °C": 0.4}}}, {"charge": "−1", "searched_as": "a hydroxyl beside two trapped electrons", "starting_structures": "90, of which 58 gave electrons to the conduction band, 10 went to another place or bonding and 4 trapped their charge elsewhere in the film", "hydrogen_is": "a hydroxyl", "hydrogen": [{"nearest_O_Å": 0.975, "next_O_Å": 1.89, "between_those_O_Å": 2.73, "nearest_O's_metals": "Zn at 1.97 Å (4 O), In at 2.17 Å (6 O), In at 2.60 Å (6 O)", "Bader_charge_e": 0.6}], "trapped_electrons": {"of_the_highest_filled_level": "In with 3 O has 23% (and gains 0.74 e), Zn with 3 O has 18% (and gains 0.40 e)", "closest_of_those_metals": "In–Zn at 2.60 Å, against 3.11 in the perfect film"}, "from_the_chosen_site_Å": 2.54, "film's_change": {"furthest_move": "O by 2.98 Å", "move_over_0.5_Å": "6 O, 1 Ga, 1 Zn and 2 In", "bonds_broken": "8 In–O, 1 Ga–O and 2 Zn–O", "bonds_made": "3 In–O, 2 Ga–O and 2 Zn–O"}, "atoms_within_3.5_Å_xyz": "H 0.00 0.00 0.00; O 0.31 -0.54 0.75; O -0.44 1.77 -0.50; Zn 2.14 -1.00 0.18; O -0.08 -0.59 -2.36; O 2.16 0.71 -1.11; In -1.29 1.66 1.49; Ga -0.61 1.20 -2.24; In -1.10 -2.11 1.23; O -2.32 -0.17 1.38; In 1.54 2.47 0.02; In 1.06 -0.31 3.23", "H's_wavenumbers_cm⁻¹": [3528, 973, 737], "trapped_electrons'_Kohn–Sham_level_eV": {"r²SCAN": -0.6, "HSE06": -1.22, "DD-PBE0": -1.96, "HISS": -1.79, "HSE06, relaxed": -1.22}, "formation_energy_eV": {"r²SCAN": 0.12, "HSE06": -0.07, "DD-PBE0": -0.42, "HISS": -0.4, "HSE06, relaxed": -0.12}, "of_which_the_images'_correction_in_r²SCAN_eV": 0.05, "relaxed_at_+1,_in_r²SCAN_at_the_lower_cutoff": {"over_the_form_given_at_+1_eV": 0.84, "film's_furthest_atom_from_its_first_place_Å": 2.9}}], "level_(+1/−1)_from_the_conduction_edge_eV": {"r²SCAN": 0.63, "HSE06": 0.44, "DD-PBE0": 0.09, "HISS": 0.07, "HSE06, relaxed": 0.4}, "that_level_with_each_form_at_−1_eV": {"searched as H⁻ on metal": {"r²SCAN": 1.02, "HSE06": 0.88, "DD-PBE0": 0.53, "HISS": 0.51, "HSE06, relaxed": 0.85}, "searched as a hydroxyl beside two trapped electrons": {"r²SCAN": 0.63, "HSE06": 0.44, "DD-PBE0": 0.09, "HISS": 0.07, "HSE06, relaxed": 0.4}}, "stable_charge_at_the_conduction_edge,_before_any_hop": {"r²SCAN": "+1", "HSE06": "+1", "DD-PBE0": "+1", "HISS": "+1", "HSE06, relaxed": "+1"}, "those_methods_agree_on_it": true, "notes": ["At charge 0, in relaxed HSE06, the electrons lie in the conduction band, so there is no value.", "At charge 0, the program warns of gap_may_close in relaxed HSE06.", "At charge 0, relaxing in HSE06 led to another structure, with a move of 1.6 Å, so that has no value.", "In the first form at −1, it settled outside the places or the bonding that were searched, and the values are for where it went.", "In the second form at −1, the film doesn't go back once the defect is undone, but in r²SCAN stays 0.72 eV over where it began."], "note_on_the_runs": "A run of rough relaxations has up to four, with the time of all and the steps of the longest.", "run_times": ["rough r²SCAN relaxations of a search, in our DFT code, 32 runs (168 to 169 atoms): 42 to 505 s each on 8 vCPUs (AMD EPYC, Intel Xeon).", "relaxations with a learned potential, and not DFT, 2 runs (169 atoms): 6 s each on one shared H100.", "r²SCAN relaxation and single point, in our DFT code, 6 runs (168 to 169 atoms): 196 to 643 s each on 8 vCPUs (AMD EPYC, Intel Xeon).", "single points in HSE06, DD-PBE0, HISS, with the search for lower states, in our DFT code, 4 runs (168 to 169 atoms): 39 to 159 s each on one H200.", "HSE06 relaxation and single point, in our DFT code, 4 runs (168 to 169 atoms): 20 to 68 s each on one H200.", "r²SCAN force constants by finite differences, in our DFT code, 3 runs (169 atoms): 235 to 825 s each on 8 vCPUs (AMD EPYC).", "the molecule H₂ in each method, in our DFT code (2 atoms): 46 s on one H200.", "rough r²SCAN relaxations of a search, in our DFT code, 25 runs (168 to 169 atoms): 164 to 1,717 s each on 4 vCPUs (AMD EPYC, Intel Xeon).", "single points in HSE06, DD-PBE0, HISS, with the search for lower states, in our DFT code (169 atoms): 54 s on one H100.", "HSE06 relaxation and single point, in our DFT code (169 atoms): 25 s on one H100.", "single points in r²SCAN, HSE06, DD-PBE0, HISS, with the search for lower states, in our DFT code (168 atoms): 120 s on one H200.", "single points in HSE06, with the search for lower states, in our DFT code (168 atoms): 38 s on one H200."]}